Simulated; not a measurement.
{"formula": "Sc3Co4P4", "space_group": "Immm", "property": "magnetocrystalline anisotropy and orbital moments", "method": {"name": "r²SCAN with spin–orbit coupling, in the projected form, by second variation, summed by tetrahedra, without the spins' canting", "program": "dft", "known_error": "On 20 ferromagnetic metals in our tests, given their measured structures and orders, it had the measured easy direction for 16 and the anisotropy constant within a factor of two for 10, but another order can reverse its sign. r²SCAN has no unique form for spins that can tilt. On 60 random magnets with small cells, in the DFT code but with smearing, older PAW data and coarser k-meshes, the spin–orbit part in its multicollinear form, which we trust less, differed from the projected form's by a median of 21%, and had the other sign for 6."}, "notes": ["In the calculated order, spins are opposed in all of the Co–Co pairs at 2.55 Å and in none at 2.64 Å. The real crystal's pattern can be another.", "The anisotropy is for 0 K, and includes the dipolar energy. We haven't tested the orbital moments against measurements.", "The remaining notes are on the crystal's structure and ground state.", "r²SCAN puts the magnetic metals Cr, Fe and Co too low in energy beside many of their compounds, so one that has been made can seem unstable, most of all where that element is among its competing phases."], "caution": "The crystal's structure or ground state is in some doubt; see the notes after the results.", "structure": {"cell": {"a": 3.693, "b": 6.39, "c": 12.19}, "sites": [["Sc", "2a", 0, 0, 0], ["Sc", "4j", 0.5, 0, 0.3761], ["Co", "8l", 0, 0.3004, 0.323], ["P", "4h", 0, 0.2067, 0.5], ["P", "4i", 0, 0, 0.2192]], "relaxed_in": "r²SCAN", "starting_structure": "a calculated one from the Open Quantum Materials Database"}, "values": {"anisotropy_constant_MJ_per_m3": 0.17, "anisotropy_energy_meV_per_magnetic_atom": 0.039, "easy_axis": "b", "hard_axis": "a", "direction_is_clear_of_the_k_point_error": true, "orbital_moments_μB": {"spins along b": {"Co": 0.03}, "spins along c": {"Co": 0.017}}}, "ground_state": {"method": "r²SCAN", "program": "dft", "energy_above_hull_meV_per_atom": 34, "magnetic_order": "antiferromagnetic"}, "notes_on_the_results": {"notes": ["Spin–orbit coupling is added to the collinear state by second variation. In r²SCAN the spin moments within atomic spheres are Co ±0.57 μB.", "The easiest direction is b. Spins along c cost 0.0391 meV per magnetic atom more, and along a, the hardest, 0.0594. The barrier between the first two is K = 0.174 MJ/m³, to within about 0.027 from the k-points and how they are summed.", "In meV per magnetic atom, the energy along c less that along b is made of +0.0301 from spin–orbit coupling in second variation with smearing, +0.0123 from removing the smearing and −0.0034 from the dipolar fields between the atoms (without a sample's shape). Half the change in each element's spin–orbit energy is Sc +0.0008, Co +0.0284, P −0.0008. That splits what two elements cause together equally between them, and would add up to the first part if second order were exact.", "Orbital moments are means over a site's atoms, projected on orthogonalised (Löwdin) atomic orbitals, in second variation, and positive where parallel to the atom's spin.", "The dipolar part is summed over the spin density of the run without spin–orbit coupling. It leaves out each atom's field on itself, taking an atom to be all the points that lie nearest to it.", "In its projected form, r²SCAN sees the spin density only along the direction that is being tested, so a tilt of the spins away from that direction has no exchange field. Symmetry lets the spins cant when they lie along some of these directions. The projected form leaves out the energy of that canting, which can exceed the whole anisotropy, and reverse its sign.", "The finest k-mesh has 1,200 points. The directions' energies are summed on it by tetrahedra, which have no smearing but converge more slowly with the k-mesh. The density, the spin and orbital moments and the elements' shares have a Gaussian smearing of 0.1 eV. The PAW data and the cutoff, of 561 eV, are the defaults of the DFT code.", "The remaining notes are on the crystal's structure and ground state.", "DFT often gives a metal weak moments that the real one lacks, so this one's may not be real."]}, "run_times": {"this_property": ["r²SCAN single point (22 atoms, 150 k-points, spin-polarised): 27 s on 8 vCPUs (Intel Xeon).", "NumPy and SciPy, dipolar sum over the spin density: 8 s on 8 vCPUs (Intel Xeon).", "r²SCAN single point with force-theorem magnetic anisotropy, continued from the converged state (22 atoms, 150 k-points, 1,200-point k-mesh for the non-self-consistent bands, spin-polarised): 6.0 min on 8 vCPUs (Intel Xeon).", "Together these used 53 vCPU-minutes."]}}